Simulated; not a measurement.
{"formula": "PtP2O7", "space_group": "P-1", "property": "large polarons", "method": {"name": "r²SCAN, by Fröhlich's model and Feynman's solution of it, from the band masses, the Born charges and the vibrations at Γ", "program": "dft", "known_error": "In our tests on six simple semiconductors and halides, the electrons' coupling lay within 20% of the value that follows from measurements in five (listed by Devreese, arXiv:cond-mat/0004497) and was half of it in CuCl (whose measured phonon we took from memory), and holes, edges of d or f bands and compounds of Pb, Bi or Po weren't tested."}, "notes": ["Spin–orbit coupling is left out. Where an edge is made of the levels of Pt, other than s levels, it can change that carrier's mass severalfold, and the other values change with the mass.", "Masses are in electron masses, at the polar phonons' energy from each band edge, and α is the Fröhlich coupling. The model leaves out short-range forces, which can trap a carrier whatever its α.", "Here k is in the reciprocal vectors of the cell that is given.", "The remaining notes are on the crystal's structure and ground state.", "In our tests on compounds of Rh, Ir, Pd, Pt or Au with oxygen or a halogen, the gap in r²SCAN was typically 30 to 50% narrower than HSE06's, which may itself be too wide."], "values": {"electron_frohlich_coupling": 1.35, "electron_polaron_binding_meV": 134, "electron_polaron_mass_m_e": null, "hole_frohlich_coupling": 1.95, "hole_polaron_binding_meV": 194, "hole_polaron_mass_m_e": 4.0, "mean_longitudinal_polar_phonon_meV": 98}, "structure": {"cell": {"a": 4.744, "b": 6.844, "c": 7.981, "alpha": 91.67, "beta": 91.98, "gamma": 107.39}, "sites": [["Pt", "1a", 0, 0, 0], ["Pt", "1h", 0.5, 0.5, 0.5], ["P", "2i", 0.0436, 0.6476, 0.2674], ["P", "2i", 0.3832, 0.7496, 0.8117], ["O", "2i", 0.107, 0.3271, 0.571], ["O", "2i", 0.1435, 0.8393, 0.1673], ["O", "2i", 0.18, 0.5245, 0.8514], ["O", "2i", 0.1957, 0.8958, 0.815], ["O", "2i", 0.323, 0.5843, 0.2967], ["O", "2i", 0.3767, 0.2216, 0.0497], ["O", "2i", 0.481, 0.7484, 0.6312]], "relaxed_in": "r²SCAN", "starting_structure": "a calculated one from the Open Quantum Materials Database"}, "ground_state": {"method": "r²SCAN", "program": "dft", "energy_above_hull_meV_per_atom": 0, "magnetic_order": "none"}, "notes_on_the_results": {"notes": ["ε∞ is 3.82 and ε₀ is 6.23, and 1/ε∞ − 1/ε₀, as a mean over directions, is 0.102. The longitudinal polar modes that screen most lie between 33 and 148 meV. One mean stands for them only roughly.", "Electrons, at Γ: the conductivity mass is 0.94, and α uses ⟨√m⟩² = 1.1. Summed over the polar modes, α is 1.35, and with a mean phonon of 97 meV the length √(ħ/2mω) is 5.9 Å. That is only a few atomic spacings, so the model's values are rough. The polaron is bound by 134 meV, and its mass is 1.3. With the band's anisotropy, the coupling adds to the polaron's mass, to first order, as α = 1.80 would in a round band. By direction and band, the masses run from about 0.40 to 7.1 or more, so one mass stands for them only roughly. Another valley at a point near k = (0.5, 0, −0.5), 0.06 eV further from the gap, is left out. By another interpolation of the bands, summed over the whole zone with any other valleys, the conductivity mass is about 1.1 instead, so the polaron's mass counts as no value.", "Holes, at the zone-boundary point k = (0.5, −0.5, 0): the conductivity mass is 2.6, and α uses ⟨√m⟩² = 2.4. Summed over the polar modes, α is 1.95, and with a mean phonon of 97 meV the length √(ħ/2mω) is 4.1 Å. The polaron is bound by 194 meV, and its mass is 4.0. By direction and band, the masses run from about 1.5 to 6.3 or more, so one mass stands for them only roughly. So heavy a carrier, with so short a length, may really be a small polaron, which this model doesn't describe.", "Each band within 0.12 eV of an edge is calculated out to 0.4 Å⁻¹ from it, and interpolated smoothly between the calculated directions. The conductivity mass is from the carriers' mean squared speed in those bands, by Boltzmann's weights. Their kT is set to two fifths of the phonons' energy, so that a parabolic band's current would be carried at that energy.", "For the coupling and the range of masses, a band is taken as a parabola in each direction, which understates α and the polaron's mass where it flattens further out. Where it doesn't reach the phonons' energy, the parabola is fitted where it comes nearest to that, and is rough. In the coupling, a split-off band counts by its Boltzmann factor at 300 K, or is left out if it's over 0.04 eV away and flat in some direction. A polaron's mass is the conductivity mass times the factor that Feynman's whole solution gives for the ellipsoid that best fits its band."]}, "run_times": {"this_property": ["r²SCAN DFPT Γ-point phonons, permittivity and Born charges with their ground state (20 atoms, 72 k-points, further k-points of its own for the field's response): 1.8 min on 16 vCPUs (Intel Xeon).", "r²SCAN single point with band energies, 5 runs (20 atoms, 48 k-points): from 13 s (bands at 74 k-points) to 27 s (bands at 189 k-points) on 16 vCPUs (Intel Xeon), summing to 92 s.", "r²SCAN single point with band energies (20 atoms, 48 k-points, bands at 190 k-points): 42 s on 4 vCPUs (Intel Xeon).", "Together these used 57 vCPU-minutes."]}}